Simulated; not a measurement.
{"formula": "LiLaTiO4", "space_group": "P4/nmm", "property": "electric field gradients and quadrupole couplings", "method": {"name": "r²SCAN", "program": "dft", "known_error": "In our tests on 74 crystals, 83 quadrupole couplings of various elements lay typically 10% from the measured ones, and within 25% four times in five, though small ones can be far off."}, "notes": ["The gradients are for atoms at rest. Vzz is the tensor's principal value of largest size. A coupling is the size of eQVzz/h, for the isotope's tabulated quadrupole moment Q (Stone, IAEA, INDC(NDS)-0833, 2021). A site's number counts its element's sites in the structure's order.", "The remaining notes are on the crystal's structure and ground state.", "The gap in r²SCAN is typically 20 to 30% too narrow, by our tests."], "caution": "Some of these results are doubtful; see the notes after them.", "structure": {"origin_choice": 2, "cell": {"a": 3.746, "c": 12.233}, "sites": [["Li", "2a", 0.75, 0.25, 0], ["La", "2c", 0.25, 0.25, 0.3816], ["Ti", "2c", 0.25, 0.25, 0.7965], ["O", "2c", 0.25, 0.25, 0.5768], ["O", "2c", 0.25, 0.25, 0.9416], ["O", "4f", 0.75, 0.25, 0.2428]], "relaxed_in": "r²SCAN", "starting_structure": "a measured one from the Crystallography Open Database"}, "values": {"sites": {"Li": {"Vzz_1e21_V_per_m2": 0.2, "asymmetry": 0.0, "isotope": "7Li", "quadrupole_coupling_size_MHz": 0.196, "highest_NQR_line_MHz": 0.098}, "La": {"Vzz_1e21_V_per_m2": -13.7, "asymmetry": 0.0, "Vzz_axis": "along c (towards a neighbouring O)", "isotope": "139La", "quadrupole_coupling_size_MHz": 68.3, "highest_NQR_line_MHz": 14.6}, "Ti": {"Vzz_1e21_V_per_m2": 3.06, "asymmetry": 0.0, "isotope": "49Ti", "quadrupole_coupling_size_MHz": 18.3, "highest_NQR_line_MHz": 3.91}, "O1": {"Vzz_1e21_V_per_m2": -1.67, "asymmetry": 0.0, "isotope": "17O", "quadrupole_coupling_size_MHz": 1.03, "highest_NQR_line_MHz": 0.31}, "O2": {"Vzz_1e21_V_per_m2": -0.22, "asymmetry": 0.0, "isotope": "17O", "quadrupole_coupling_size_MHz": 0.138, "highest_NQR_line_MHz": 0.041}, "O3": {"Vzz_1e21_V_per_m2": 2.67, "asymmetry": 0.84, "isotope": "17O", "quadrupole_coupling_size_MHz": 1.65, "highest_NQR_line_MHz": 0.449}}}, "ground_state": {"method": "r²SCAN", "program": "dft", "energy_above_hull_meV_per_atom": 23, "magnetic_order": "none"}, "notes_on_the_results": {"notes": ["Where the asymmetry is near 1, Vzz's sign and axis say little."]}, "run_times": {"this_property": ["r²SCAN single point with electric field gradients (14 atoms, 200 k-points): 15 s on 4 vCPUs (AMD EPYC)."]}}